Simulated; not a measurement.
{"material": "amorphous SiO₂/largely crystalline HfO₂ with an oxide layer of 50% Ga and 50% Li", "family": "dipole layers between amorphous silica and largely crystalline hafnia", "design": {"dopant": "Li", "codopant": "Ga", "share": 50}, "added_cations_1e14_per_cm2": {"Ga": 3.63, "Li": 3.63}, "method": "Learned potentials made this structure. NEP89 quenched the two films, and PET-MAD relaxed them, and then, with every mass set to 25 u, melted the middle of the stack at 5000 K, held it at 3200 K for 4.5 ps, cooled it to 1400 K in 9 ps and then to 100 K, and relaxed it. r²SCAN at 500 eV (PAW, Γ point, dipole correction) then relaxed it for up to 12 steps, towards 0.12 eV/Å. Atoms tagged 0 stayed where the potentials put them, and those tagged 2 moved as one body. The undoped stacks' and crystalline oxides' values were calculated beforehand in the DFT code, with the same PAW files. A threshold shift is the vacuum step of a blank, which is the same stack with a layer of HfO₂, less this stack's.", "check_against_measurements": "This method missed its check: for six elements, differences between mean shifts were 0.32 V off, where 0.25 was allowed and predicting no change gives 0.44. That supports a large change's direction, and not its size. The other quantities are unchecked. No measured shift was compared for Ga. No measured shift was compared for Li.", "limits": "There is no silicon channel, gate metal or fixed charge, and the layer was put at the interface by hand. The potentials have no explicit long-range electrostatics. PET-MAD's energies favour large dipoles more than r²SCAN's do, so it probably exaggerates differences between layers. The slab's free faces can set its gap. The melt's height is fixed by an assumed volume for each oxide, which the added thickness mostly repeats.", "note": "This is one small glass. Its step scatters from glass to glass by 0.6 to 1.2 V, depending on the layer, so only the mean of many is a prediction. A state's shares are as the DFT code divides it among the atoms, and another division would give other shares.", "zero_of_the_shifts": "The blank only adds HfO₂ to HfO₂, which should shift nothing, yet its vacuum step lies 0.26 ± 0.05 V from that of the stack with no layer, for an unknown cause. So the zero of these shifts is unsure by about that much, and those from the blank were mostly more negative than the measured ones.", "threshold_shift_of_all_cells_V": {"mean": -0.603, "standard_error": 0.082, "cells": 127, "mean_from_the_stack_with_no_layer": -0.336}, "r2SCAN": {"vacuum_step_hafnia_less_silica_eV": -0.967, "slab_gap_eV": 4.313, "highest_filled_state_shares": {"O": 0.95, "Si": 0.0, "Hf": 0.05, "Li": 0.0, "Ga": 0.0}, "lowest_empty_state_shares": {"O": 0.57, "Si": 0.04, "Hf": 0.13, "Li": 0.04, "Ga": 0.22}, "threshold_shift_V": -0.659, "largest_force_left_eV_per_angstrom": 0.087, "dopants": {"Ga": {"effective_coordination_number": 4.03, "oxygen_bond_angstrom": 1.873, "share_of_its_oxygens_on_Si": 0.43, "share_of_its_oxygens_on_Hf": 0.64}, "Li": {"effective_coordination_number": 2.73, "oxygen_bond_angstrom": 1.945, "share_of_its_oxygens_on_Si": 0.4, "share_of_its_oxygens_on_Hf": 0.8}}, "Si_O_Si_bridges": 44, "oxygens_on_one_Si": 8, "O_O_bonds": 0}, "structure_from_the_learned_potentials": {"cell_angstrom": [10.5, 10.5, 28.0], "elements": "O Si O O O O O O O O O O O Si Si Si O O Si Si O O O O Si Si O Si Si O Si O Si O O O O Si O Si Si O O O Si O O O O O Si O O O O O O O Si O Si O Si O O Si Si Si Si O O O O Hf O O O Hf O O O Hf O O Hf O O Hf Hf O O Hf O O O O Hf O O O O Hf Hf O Hf O Hf Hf O Hf O O O Hf O O Hf O O Hf O O O Hf Hf O Hf O O O O Hf Hf O O Hf O O O O O Hf O O Li O Ga Ga O Ga O Ga Li O O O Li O O Li", "tags": "1001100011101111001100100000111001101100011111010110100111100001110011001211212221112211222111111221212222212112122211212211211122122112211122211111111111111111", "positions_angstrom": [[7.364, 9.041, 11.685], [8.002, 7.991, 6.0], [7.133, 3.147, 7.371], [8.035, 6.494, 9.42], [1.132, 6.302, 10.38], [8.863, 3.274, 5.463], [6.727, 7.056, 5.613], [1.797, 2.548, 8.45], [9.366, 7.419, 11.864], [2.32, 5.82, 14.035], [3.269, 7.895, 9.904], [3.029, 1.208, 6.536], [9.714, 10.156, 12.068], [6.08, 10.034, 11.791], [9.742, 3.548, 11.659], [1.587, 7.239, 14.142], [7.755, 9.486, 5.338], [6.931, 1.698, 5.114], [5.056, 4.978, 11.562], [5.152, 10.396, 14.57], [6.109, 5.636, 7.746], [7.339, 0.576, 7.475], [10.316, 3.51, 10.138], [2.779, 5.827, 8.352], [5.842, 5.8, 6.159], [6.678, 1.872, 8.241], [9.803, 2.257, 7.919], [6.895, 0.259, 5.916], [4.515, 8.828, 9.392], [1.192, 7.474, 12.595], [0.239, 6.49, 11.724], [10.271, 7.116, 8.131], [10.006, 3.238, 6.6], [1.738, 0.315, 12.49], [6.032, 5.48, 10.393], [5.298, 10.439, 5.918], [2.68, 8.404, 14.555], [6.799, 2.532, 11.293], [10.113, 4.796, 7.046], [2.876, 5.554, 6.752], [8.895, 7.682, 8.79], [7.067, 2.208, 9.737], [8.117, 3.365, 11.794], [5.069, 9.835, 10.544], [8.939, 8.924, 11.363], [10.367, 2.238, 12.427], [8.03, 8.326, 7.585], [3.567, 5.428, 10.976], [1.516, 6.285, 6.167], [0.24, 7.302, 15.054], [0.387, 0.792, 11.796], [4.183, 9.732, 8.084], [6.633, 1.048, 11.908], [0.881, 2.665, 5.951], [4.234, 6.1, 6.028], [9.24, 8.899, 9.786], [5.286, 9.619, 13.133], [3.67, 0.486, 14.805], [2.702, 6.349, 9.897], [3.01, 3.944, 6.559], [10.464, 6.344, 6.707], [6.355, 4.455, 5.344], [4.367, 0.51, 7.122], [10.217, 5.015, 12.239], [0.47, 1.015, 10.166], [6.441, 6.358, 9.139], [2.219, 2.569, 6.87], [7.271, 3.165, 5.758], [0.352, 2.306, 9.177], [5.723, 7.799, 9.097], [9.401, 7.14, 5.701], [5.075, 1.674, 8.024], [0.578, 10.327, 15.141], [9.139, 9.974, 22.458], [7.497, 4.78, 18.976], [7.388, 10.019, 18.166], [5.638, 8.51, 21.064], [9.156, 6.053, 18.714], [2.139, 0.733, 20.878], [2.139, 3.259, 21.066], [7.389, 0.767, 22.834], [7.378, 8.377, 16.682], [1.178, 4.26, 16.04], [9.144, 7.512, 17.259], [7.388, 7.392, 21.354], [3.887, 6.018, 22.825], [7.434, 7.232, 19.27], [3.813, 2.947, 17.607], [2.139, 9.976, 22.459], [3.89, 8.826, 22.885], [9.137, 0.728, 20.875], [5.695, 0.544, 18.708], [7.344, 1.989, 19.193], [2.562, 4.185, 18.354], [8.719, 9.453, 15.64], [0.405, 7.244, 19.243], [7.411, 3.47, 17.518], [3.889, 0.768, 22.829], [2.139, 8.508, 21.067], [3.957, 1.743, 19.235], [5.639, 5.984, 20.873], [1.984, 6.045, 18.802], [3.888, 2.143, 21.359], [9.138, 3.254, 21.069], [5.639, 4.727, 22.455], [7.386, 3.578, 22.884], [3.887, 7.394, 21.356], [0.402, 3.315, 17.584], [7.388, 8.826, 22.881], [3.864, 8.14, 16.695], [4.142, 9.851, 18.256], [0.39, 3.575, 22.884], [5.332, 4.359, 17.862], [5.64, 9.977, 22.458], [9.14, 8.505, 21.066], [0.386, 6.016, 22.834], [9.08, 0.77, 18.745], [3.845, 6.921, 19.221], [9.142, 5.977, 20.873], [2.131, 0.227, 18.536], [2.133, 5.982, 20.875], [3.889, 3.577, 22.884], [9.108, 4.624, 17.068], [0.091, 8.894, 16.48], [0.388, 7.388, 21.359], [0.053, 10.027, 18.214], [5.76, 6.06, 18.839], [3.875, 3.457, 15.578], [0.389, 8.825, 22.886], [7.388, 6.019, 22.826], [7.356, 7.0, 15.132], [2.138, 4.726, 22.457], [7.388, 2.14, 21.36], [0.268, 4.764, 18.942], [2.086, 1.726, 17.297], [0.389, 2.14, 21.358], [5.638, 3.26, 21.064], [5.656, 7.489, 17.443], [5.362, 5.624, 13.01], [0.325, 1.887, 19.237], [5.641, 0.734, 20.877], [9.139, 4.725, 22.458], [0.386, 0.765, 22.83], [9.105, 2.091, 17.208], [10.188, 5.44, 15.676], [6.164, 1.169, 14.534], [6.094, 5.729, 14.819], [5.51, 2.663, 15.258], [5.436, 3.371, 11.632], [2.847, 5.109, 15.636], [2.468, 6.582, 16.89], [2.118, 10.292, 14.201], [4.013, 6.834, 13.629], [5.471, 9.288, 15.728], [2.085, 9.145, 17.177], [5.703, 1.908, 17.123], [8.84, 7.749, 14.238], [6.721, 4.045, 15.47], [4.469, 6.346, 15.448], [9.348, 0.561, 14.941]]}, "structure_after_r2SCAN": {"cell_angstrom": [10.5, 10.5, 28.0], "elements": "O Si O O O O O O O O O O O Si Si Si O O Si Si O O O O Si Si O Si Si O Si O Si O O O O Si O Si Si O O O Si O O O O O Si O O O O O O O Si O Si O Si O O Si Si Si Si O O O O Hf O O O Hf O O O Hf O O Hf O O Hf Hf O O Hf O O O O Hf O O O O Hf Hf O Hf O Hf Hf O Hf O O O Hf O O Hf O O Hf O O O Hf Hf O Hf O O O O Hf Hf O O Hf O O O O O Hf O O Li O Ga Ga O Ga O Ga Li O O O Li O O Li", "tags": "1001100011101111001100100000111001101100011111010110100111100001110011001211212221112211222111111221212222212112122211212211211122122112211122211111111111111111", "positions_angstrom": [[7.315, 9.029, 11.687], [8.002, 7.991, 6.0], [7.133, 3.147, 7.371], [8.025, 6.493, 9.404], [1.122, 6.318, 10.396], [8.863, 3.274, 5.463], [6.727, 7.056, 5.613], [1.797, 2.548, 8.45], [9.327, 7.402, 11.8], [2.119, 5.666, 14.118], [3.261, 7.89, 9.897], [3.029, 1.208, 6.536], [9.643, 10.162, 12.045], [6.025, 10.014, 11.825], [9.704, 3.524, 11.644], [1.415, 7.1, 14.229], [7.755, 9.486, 5.338], [6.931, 1.698, 5.114], [5.019, 4.95, 11.554], [5.014, 10.255, 14.615], [6.109, 5.636, 7.746], [7.339, 0.576, 7.475], [10.291, 3.495, 10.129], [2.779, 5.827, 8.352], [5.842, 5.8, 6.159], [6.678, 1.872, 8.241], [9.803, 2.257, 7.919], [6.895, 0.259, 5.916], [4.505, 8.829, 9.395], [1.105, 7.399, 12.675], [0.188, 6.467, 11.719], [10.271, 7.116, 8.131], [10.006, 3.238, 6.6], [1.649, 0.248, 12.549], [6.005, 5.535, 10.429], [5.298, 10.439, 5.918], [2.515, 8.255, 14.665], [6.764, 2.493, 11.29], [10.113, 4.796, 7.046], [2.876, 5.554, 6.752], [8.895, 7.682, 8.79], [7.079, 2.134, 9.746], [8.08, 3.329, 11.786], [5.032, 9.831, 10.56], [8.888, 8.914, 11.35], [10.341, 2.225, 12.41], [8.03, 8.326, 7.585], [3.532, 5.408, 10.967], [1.516, 6.285, 6.167], [0.051, 7.153, 15.112], [0.345, 0.771, 11.802], [4.183, 9.732, 8.084], [6.566, 1.036, 11.959], [0.881, 2.665, 5.951], [4.234, 6.1, 6.028], [9.204, 8.916, 9.773], [5.226, 9.553, 13.15], [3.521, 0.322, 14.843], [2.686, 6.35, 9.897], [3.01, 3.944, 6.559], [10.464, 6.344, 6.707], [6.355, 4.455, 5.344], [4.367, 0.51, 7.122], [10.155, 4.995, 12.216], [0.475, 1.005, 10.172], [6.426, 6.368, 9.146], [2.219, 2.569, 6.87], [7.271, 3.165, 5.758], [0.351, 2.295, 9.18], [5.719, 7.813, 9.08], [9.401, 7.14, 5.701], [5.075, 1.674, 8.024], [0.382, 10.137, 15.161], [8.917, 9.785, 22.565], [7.27, 4.629, 19.072], [7.177, 9.872, 18.256], [5.417, 8.321, 21.171], [8.942, 5.892, 18.814], [1.917, 0.544, 20.985], [1.918, 3.07, 21.173], [7.168, 0.578, 22.94], [7.18, 8.211, 16.809], [0.962, 4.125, 16.153], [8.963, 7.359, 17.356], [7.166, 7.203, 21.461], [3.666, 5.829, 22.932], [7.214, 7.077, 19.354], [3.581, 2.792, 17.718], [1.918, 9.786, 22.566], [3.668, 8.637, 22.992], [8.915, 0.539, 20.982], [5.474, 0.383, 18.806], [7.123, 1.826, 19.3], [2.317, 4.011, 18.464], [8.512, 9.272, 15.72], [0.196, 7.081, 19.345], [7.198, 3.317, 17.628], [3.668, 0.579, 22.936], [1.918, 8.319, 21.174], [3.724, 1.565, 19.332], [5.418, 5.795, 20.98], [1.778, 5.885, 18.908], [3.667, 1.954, 21.466], [8.917, 3.064, 21.176], [5.417, 4.538, 22.562], [7.164, 3.389, 22.991], [3.666, 7.205, 21.463], [0.186, 3.168, 17.694], [7.166, 8.637, 22.988], [3.663, 8.011, 16.721], [3.946, 9.697, 18.3], [0.169, 3.386, 22.991], [5.09, 4.196, 18.0], [5.418, 9.788, 22.565], [8.919, 8.316, 21.173], [0.165, 5.827, 22.941], [8.862, 0.616, 18.845], [3.631, 6.746, 19.355], [8.921, 5.788, 20.98], [1.91, 0.074, 18.62], [1.912, 5.793, 20.982], [3.668, 3.388, 22.991], [8.894, 4.475, 17.178], [-0.104, 8.74, 16.56], [0.167, 7.199, 21.466], [-0.167, 9.889, 18.27], [5.526, 5.912, 18.937], [3.651, 3.297, 15.691], [0.168, 8.636, 22.993], [7.167, 5.83, 22.932], [7.184, 6.82, 15.26], [1.917, 4.537, 22.564], [7.166, 1.951, 21.466], [0.049, 4.61, 19.055], [1.869, 1.557, 17.376], [0.168, 1.951, 21.465], [5.417, 3.071, 21.171], [5.428, 7.332, 17.522], [5.261, 5.508, 13.048], [0.116, 1.72, 19.338], [5.42, 0.545, 20.984], [8.917, 4.536, 22.565], [0.165, 0.576, 22.937], [8.885, 1.945, 17.327], [9.975, 5.3, 15.786], [6.007, 1.042, 14.642], [5.911, 5.58, 14.91], [5.289, 2.498, 15.382], [5.4, 3.347, 11.54], [2.637, 4.952, 15.728], [2.297, 6.423, 16.988], [1.948, 10.152, 14.259], [3.82, 6.596, 13.68], [5.306, 9.123, 15.757], [1.876, 8.992, 17.253], [5.477, 1.75, 17.226], [8.639, 7.626, 14.395], [6.494, 3.889, 15.591], [4.275, 6.183, 15.496], [9.146, 0.329, 14.94]]}, "run_times": ["melt and quench of 2 cells with the learned potential PET-MAD, 64 runs (160 atoms): 3,092 to 6,317 s each on 4 vCPUs (AMD EPYC, Intel Xeon).", "r²SCAN relaxation, 128 runs (160 atoms): 94 to 675 s each on 16 vCPUs (AMD EPYC, Intel Xeon).", "HSE06 single point, 4 runs (160 atoms): 408 to 799 s each on 16 vCPUs (AMD EPYC, Intel Xeon)."]}